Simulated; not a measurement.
{"formula": "HfSb", "space_group": "P2_13", "property": "electron–phonon coupling and superconductivity", "method": {"name": "Harmonic phonons and their coupling to the electrons by linear response in r²SCAN, without spin–orbit coupling, and then the isotropic Eliashberg equations, with an assumed μ* of 0.13, the conventional value (arXiv:cond-mat/9604124), which we take at the phonons' root mean square energy", "program": "dft", "known_error": "In our tests on 39 superconductors it gave 0.3 to 5.5 times the measured transition temperature, and typically 1.3 times, on 20 its λ was typically 1.5 times the value inferred from experiment, and a few metals that hardly superconduct, or don't, got transitions of up to 12 K."}, "notes": ["The mesh of phonons stands for a supercell 11 Å wide. The electrons' smearing of 0.4 eV, with which the phonons were calculated, can hide a weak charge-density wave. For the sums over the Fermi surface, the phonons and their coupling were interpolated onto a much denser mesh.", "A transition temperature of zero means that none was found down to 0.1 K.", "The remaining notes are on the crystal's structure and ground state.", "A real form can lie above another if it is made at high pressure or temperature. DFT can also misrank two forms, as r²SCAN puts rutile above anatase, and hcp Co above bcc."], "caution": "Some of these results are doubtful; see the notes after them.", "values": {"electron_phonon_coupling_lambda": 0.31, "lambda_by_the_element_that_moves": {"Hf": 0.17, "Sb": 0.14}, "three_lowest_branches_share_of_lambda_percent": 21, "most_strongly_coupled_share_of_the_zone_that_gives_half_of_lambda_percent": 43, "superconducting_temperature_K": 0.0, "superconducting_temperature_at_other_mu_star_K": {"0.10": 0, "0.16": 0}, "superconducting_temperature_anisotropic_K": 0.0, "sommerfeld_coefficient_with_phonon_enhancement_mJ_per_K2_per_mol_of_formula_units": 2.4, "states_of_both_spins_at_fermi_level_per_eV_per_atom": 0.4, "plasma_energy_eV": 4.1, "root_mean_square_fermi_speed_1e6_m_per_s": 0.6, "coupling_weighted_logarithmic_mean_phonon_energy_meV": 13, "coupling_weighted_root_mean_square_phonon_energy_meV": 15, "lambda_times_mean_square_phonon_energy_meV2": 67, "phonon_energy_below_which_half_of_lambda_lies_meV": 13, "highest_phonon_energy_meV": 24}, "structure": {"cell": {"a": 5.611}, "sites": [["Hf", "4a", 0.1061, 0.1061, 0.1061], ["Sb", "4a", 0.4068, 0.4068, 0.4068]], "relaxed_in": "r²SCAN", "starting_structure": "a calculated one from the Materials Project"}, "ground_state": {"method": "r²SCAN", "program": "dft", "energy_above_hull_meV_per_atom": 12, "magnetic_order": "none"}, "notes_on_the_results": {"notes": ["With an eighth of the points on the mesh for the Fermi surface, λ comes out 1% lower. The full mesh's density of states is within 3% of the converged one. The phonons' own mesh wasn't refined.", "The remaining notes are on the crystal's structure and ground state.", "The crystal lies 12 meV per atom above another structure of this formula, one from the Materials Project in space group Cmcm."]}, "run_times": {"this_property": ["r²SCAN single point, 2 runs (8 atoms): 4 s (54 k-points) and 10 s (500 k-points) on 4 vCPUs (AMD EPYC).", "r²SCAN relaxation (8 atoms, 250 k-points, 2 steps): 16 s on 4 vCPUs (Intel Xeon Platinum 8488C).", "r²SCAN DFPT electron–phonon coupling with its ground state, Boltzmann resistivity and Eliashberg equations (8 atoms, 6×6×6 k-mesh, 2×2×2 q-mesh, 16×16×16 fine k- and q-mesh): 8.0 min on 60 vCPUs (AMD EPYC).", "Together these used 8.1 vCPU-hours."]}}